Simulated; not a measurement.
{"formula": "Cr5As4", "space_group": "I4/m", "property": "orbital make-up of the electronic states", "method": {"name": "r²SCAN, with Löwdin's projections of the states", "program": "our DFT code", "known_error": "In our tests on 61 crystals, our DFT code and VASP agreed within 0.05 eV on a centre and 1 point on a share nine times in ten, but another choice of orbitals often changes a share by 10 to 60% of itself, and typically moves a centre by 0.1 eV, or by 0.3 for an early metal's d and 0.7 for a metal's p."}, "notes": ["Our DFT code projects the states on free atoms' orbitals, made orthogonal by Löwdin's method, and our own script averages over energy, so counts and shares are approximate.", "A shell's centre is the mean energy of the middle 80% of its filled states, over all its element's atoms, and its marks are the means around their 10% and 90% points. Its count includes its share of the bonds, so a formally empty shell has one too.", "Energies are from the Fermi level, and states are counted down to −17 eV. A shell may have gaps between its marks, so its centre is a mean and needn't be a level. Weight in a distant band can pull a mark far out, and the centre too.", "Densities of states are of both spins, and are converged to about 5%, except beside narrow peaks and in dips. Those at the Fermi level are averaged over about 0.1 eV, so beside a steep edge they take in its tail.", "The rest of the states lies in shells that aren't named, such as most elements' outer s, or in no orbital, as between the atoms. Most metals' empty p shells aren't projected on, so their neighbours' counts and shares take in part of that weight.", "The remaining notes are on the crystal's structure and ground state.", "r²SCAN puts the magnetic metals Cr, Fe and Co too low in energy beside many of their compounds, so one that has been made can seem unstable, most of all where that element is among its competing phases.", "r²SCAN can give a metal moments that are too large, or that the real one lacks, and can choose the wrong order.", "r²SCAN's large moments on Cr made several metals' volumes over 5% too large in our tests."], "structure": {"cell": {"a": 9.278, "c": 3.515}, "sites": [["Cr", "2a", 0, 0, 0], ["Cr", "8h", 0.3069, 0.3851, 0], ["As", "8h", 0.063, 0.272, 0]], "relaxed_in": "r²SCAN", "starting_structure": "a calculated one, made by putting other elements into a structure from the Materials Project or the Crystallography Open Database and relaxing it with the learned potential PET-OMat"}, "values": {"filled_shells": {"Cr 3d": {"electrons_per_atom": 5.0, "centre_eV": -2.16, "lower_mark_eV": -4.6, "upper_mark_eV": -0.6}, "As 4s": {"electrons_per_atom": 1.6, "centre_eV": -11.13, "lower_mark_eV": -12.2, "upper_mark_eV": -6.5}, "As 4p": {"electrons_per_atom": 3.7, "centre_eV": -3.27, "lower_mark_eV": -5.3, "upper_mark_eV": -1.0}}, "states_at_the_fermi_level_per_eV_per_atom": 0.4, "mean_states_per_eV_per_atom_in_ranges_from_the_fermi_level": {"−1.5 to 0 eV": 0.82, "−0.3 to 0 eV": 0.47, "0 to 0.3 eV": 0.48, "0 to 1.5 eV": 0.48}, "shares_at_the_fermi_level_percent": {"Cr 3d": 69, "As 4p": 24, "As 4s": 2, "the rest": 5}, "states_at_the_fermi_level_per_eV_per_atom_of_its_element": {"Cr 3d": 0.5, "As 4s": 0.018, "As 4p": 0.22}}, "ground_state": {"method": "r²SCAN", "program": "our DFT code", "energy_above_hull_meV_per_atom": 86, "magnetic_order": "antiferromagnetic"}, "notes_on_the_results": {"notes": ["Within 1.5 eV of the Fermi level the density of states, per eV and atom and averaged over about 0.1 eV, is highest (1.30) at −1.20 eV. Within 1.5 eV of the Fermi level it is lowest (0.33) at +0.70 eV."]}, "run_times": {"this_property": ["Our DFT code, r²SCAN single point with density of states (18 atoms, 160 k-points, 931-point k-mesh for the density of states, spin-polarised): 1.9 min on 16 vCPUs (AMD EPYC)."]}}